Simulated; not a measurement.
{"step": "Mo(PhMe)2* → Mo(PhMe)* + PhMe*", "covered_by": "NH*, 16 in the cell, or 9.1 a nm²", "abbreviations": {"PhMe": "toluene, C7H8"}, "face": "Mo(110)", "about": "Part of a network of reactions for the thermal atomic layer deposition of Mo on itself. The slab was cut from the crystal at rev-vdW-DF2's lattice (a = 3.149 Å), and is 6.7 Å thick, with its lowest 50% of atoms held. In rev-vdW-DF2's tests of this slab with Cl, CO and an adatom, a finer k-mesh than the energies' moved an energy of adsorption by up to 0.03 eV (1.5%), a wider cell (where the site was the same) by 0.02 eV (0.8%), and more held layers by 0.02 eV (0.9%), where the percentages are of those energies' mean size. ", "method": "Plane-wave PAW DFT in our DFT code. rev-vdW-DF2 made the structures and vibrations, from starts that learned potentials proposed, and r²SCAN+rVV10, optB88-vdW and RPBE are single points on those structures. optB88-vdW is close kin to rev-vdW-DF2, so their agreement shows little. RPBE has no dispersion, so it binds large fragments too weakly, to the slab and to each other. A star marks what is adsorbed. Energies are electronic, with no zero-point energy unless they say so. PET-MAD ran with D3 dispersion. The slab is Mo100, with its lowest 50 atoms held, in a cell of 1.75 nm² by 27.5 Å, with a dipole correction. Its k-mesh is 2×2 shifted for structures and 3×3 for energies, which are extrapolated from a Gaussian smearing of 0.2 eV. Each energy had a search for lower electronic states. rev-vdW-DF2's also tested for a magnet, and the other methods have spin only where it found one. In a bond or a structure the slab's atoms are marked (s) and the layer's (l), and z is from the slab's highest atom under the layer alone. Atoms count as bonded within 1.22 times the sum of their covalent radii plus 0.1 Å, and hollows of different stacking aren't told apart. Wavenumbers are with the slab held still, so by the reduced mass the stretch of a bond to one of its atoms is too low, by up to about half where that atom is much the lighter. The layer is held still too, so the stretch of a heavy atom's bond to one of its light atoms can be several times too low. The layer's copies are spectators, and whatever the equation names is added to them. Every structure has that same count, which stay whole on the slab but are arranged anew, and its energy is taken against the layer alone, as its own search arranged it, which needn't be the lowest way. What is added can squeeze the spectators into the rest of a small cell, which can cost more than on a wide face at this coverage. Only a metal atom that is added, bare or in a complex, may bond to spectators, and not if one of its ligands is their like. Any other bond to one counts as another species, and so as another step. Whether such a layer would form, or last at a process's temperature, isn't tested here. Each reactant and product is at its lowest found, in a cell of its own with the whole layer. But Mo(PhMe)2* was sought by landing the free molecule, so a lower form may lie behind a barrier. A path may pass through such a form, and the values still count from the given one.", "the_layer_alone_in_rev-vdW-DF2": {"copies_by_their_bonds": {"N to 3 Mo": 11, "N to 4 Mo": 5}}, "search": "The learned potential PET-MAD began 64 scans, and refined the lowest. DFT tried 3 of its lowest paths, and a lower one may exist. Moves between sites, of the spectators too, are taken to be faster than the step.", "known_errors": ["Against 15 barriers of small molecules on Ru, Rh, Ir and NiAl, derived from measurements (three are those of functionals that match molecular beams, one of them RPBE), the mean absolute error was 0.41 eV (46% of the mean size) in rev-vdW-DF2, 0.50 (55%) in r²SCAN+rVV10, 0.35 (39%) in optB88-vdW and 0.16 (18%) in RPBE. On average rev-vdW-DF2 put the 7 from the gas 0.56 eV (77%) too low, the 5 splittings on the surface 0.29 eV (31%) too low and the 3 recombinations 0.28 eV (22%) too high. In rev-vdW-DF2, 29 differences between them of over 0.2 eV (0.87 on average) were 58% off, and 86% had the right sign. So rev-vdW-DF2 missed our pass mark (0.2 eV and 25%, with differences under 50% off and 85% right in sign). RPBE met it. Trends between faces are barely tested. No measured case had a halogen, a precursor or a large ligand, or was on Mo or a silicide.", "In all 26 whole reactions that were checked against tabulated enthalpies (of metal halides, carbonyls and RuO₄), all four methods put the way from the gaseous precursor to the film too far uphill, by a mean 1.6 to 1.9 eV a molecule (47% to 57% of the mean size). Their spread doesn't show this error, and how it's shared among the steps is unknown.", "That check is of clean faces. Among spectators only two values were checked, water's binding among O on Ru and CO's barrier to burning among O on Rh (with 0.44 of a layer, against the measured 0.5), and the mean absolute error was 0.18 eV (20% of the mean size) in rev-vdW-DF2, 0.33 (37%) in r²SCAN+rVV10, 0.18 (21%) in optB88-vdW and 0.27 (30%) in RPBE. These are too few for a pass.", "A lower arrangement may exist. A fragment that is no step's reactant has seldom had such a start.", "It found one for 1 of the 2 that had none.", "In 14 random cases with no spin in the narrower cells, VASP's r²SCAN+rVV10 gave the saddles' heights over their two ends within 0.008 eV of this program's on average (1.0% of their mean size), and 0.04 eV at worst."], "outcome": "On the lowest proposed path DFT couldn't converge this step's saddle, so the barrier is only an estimate, which may be too high or too low. The top is no stationary point: DFT relaxed it with its reacting coordinates held where PET-MAD's path was highest, and with springs on any other bond within the adsorbate that was about to part. ", "in_rev-vdW-DF2": {"apart": {"Mo(PhMe)2*": "C to 1 Mo (×2); C to 2 Mo (×4)"}, "at_the_top": {"bonds_to_the_slab_Å": {"C6–Mo(s)": [2.24], "C7–Mo(s)": [2.42, 2.58], "C9–Mo(s)": [2.48, 2.6], "C11–Mo(s)": [2.21], "C13–Mo(s)": [2.35, 2.48], "C15–Mo(s)": [2.41, 2.57]}, "own_bonds_Å": {"C2–C6": 1.51, "C6–C7": 1.45, "C7–C9": 1.46, "Mo1–C11": 2.3, "C9–C11": 1.44, "Mo1–H12": 2.11, "Mo1–C13": 2.48, "C11–C13": 1.48, "Mo1–H14": 2.13, "C6–C15": 1.44, "C13–C15": 1.48, "Mo1–C21": 2.24, "C17–C21": 1.5, "Mo1–C22": 2.21, "C21–C22": 1.43, "Mo1–C24": 2.2, "C22–C24": 1.43, "Mo1–C26": 2.22, "C24–C26": 1.43, "Mo1–C28": 2.2, "C26–C28": 1.43, "Mo1–C30": 2.22, "C21–C30": 1.43, "C28–C30": 1.43}, "bader_charge_e": -1.09, "bader_charges_e": {"Mo1": 0.95, "C2": 0.04, "C6": -0.15, "C7": -0.2, "C9": -0.17, "C11": -0.38, "C13": -0.34, "C15": -0.21, "C17": 0.04, "C21": -0.1, "C22": -0.16, "C24": -0.15, "C26": -0.14, "C28": -0.14, "C30": -0.15}, "work_function_eV": {"the_layer_alone": 3.08, "with_it": 3.3}, "wavenumbers_cm-1": "25 33 45 68 80 96 122 131 178 181 184 193 225 251 264 313 320 363 378 399 410 416 431 445 460 503 524 544 558 570 614 631 725 758 763 775 779 786 806 808 817 823 834 852 900 950 965 979 982 1002 1012 1014 1034 1068 1109 1113 1130 1154 1183 1262 1266 1286 1321 1330 1340 1361 1363 1368 1395 1406 1415 1419 1425 1426 1437 1460 1477 2553 2566 2876 2912 2957 2962 2996 2996 3035 3040 3045 3045 3071 3077 3088 3098", "to_the_nearest_spectators_Å": ["H4–H(l) 2.34", "H3–H(l) 2.36", "H25–H(l) 2.51"]}}, "notes": ["The clean face's top is no saddle.", "In RPBE the reactant lies above the free molecule at this structure, so barriers and rates from that state mean little there."], "doubts": ["The barrier to getting through the layer from the gas has no estimate here, and may be what limits this step."], "run_times": ["a search for a fragment's layers with the learned potential PET-MAD (158 atoms): 1,638 s on 16 vCPUs (AMD EPYC).", "anneals by molecular dynamics, and relaxations with a learned potential, and not DFT (132 atoms): 91 s on one shared H100.", "relaxations with a learned potential, and not DFT (132 atoms): 2 s on one shared H100.", "rev-vdW-DF2 relaxation of a slab in our DFT code, 5 runs (132 atoms): 108 to 200 s each on 16 vCPUs (AMD EPYC, Intel Xeon).", "rev-vdW-DF2 single point on a slab in our DFT code, with a search for lower electronic states, 2 runs (132 atoms): 95 to 400 s each on 16 vCPUs (AMD EPYC).", "a search for a fragment's poses with the learned potential PET-MAD (131 atoms): 1,387 s on 16 vCPUs (AMD EPYC).", "a search for a step's saddles with the learned potential PET-MAD, 2 runs (131 to 163 atoms): 6,162 to 10,367 s each on 16 vCPUs (Intel Xeon).", "a search for a fragment's poses among spectators with the learned potential PET-MAD (163 atoms): 907 s on 16 vCPUs (Intel Xeon).", "rev-vdW-DF2 search for a saddle and its ends in our DFT code, with the learned potential PET-MAD choosing the steps (163 atoms): 36,637 s on 16 vCPUs (Intel Xeon).", "a run of our DFT code that needed more memory, 2 runs (132 to 163 atoms): 400 to 547 s each on 16 vCPUs (AMD EPYC, Intel Xeon).", "rev-vdW-DF2 single point on a slab in our DFT code, with a search for lower electronic states, 2 runs (132 to 163 atoms): 460 to 484 s each on 32 vCPUs (Intel Xeon).", "r²SCAN+rVV10 single point on a slab in our DFT code, with a search for lower electronic states, 2 runs (132 to 163 atoms): 609 to 1,361 s each on 16 vCPUs (AMD EPYC, Intel Xeon).", "optB88-vdW single point on a slab in our DFT code, with a search for lower electronic states, 2 runs (132 to 163 atoms): 213 to 308 s each on 16 vCPUs (AMD EPYC, Intel Xeon).", "RPBE single point on a slab in our DFT code, with a search for lower electronic states, 2 runs (132 to 163 atoms): 140 to 225 s each on 16 vCPUs (AMD EPYC, Intel Xeon).", "rev-vdW-DF2 force constants of an adsorbate by finite differences in our DFT code, 6 runs (163 atoms): 1,615 to 5,516 s each on 16 vCPUs (AMD EPYC, Intel Xeon)."]}